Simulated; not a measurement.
{"formula": "Au3GeBi2", "space_group": "Imm2", "property": "relaxed structure and formation energy", "method": {"name": "r²SCAN", "program": "dft", "known_error": "On compounds other than oxides and halides in our tests, it missed measured formation enthalpies by 0.06 eV per atom and volumes by 1.6% on average. Its competing phases and elements may have used any of our builds. Put on one zero, their energies agreed within 0.13 meV per atom in nine of ten, but about one magnetic run in fifty ended in another state."}, "notes": ["The values with spin–orbit coupling rest on a further run, with no atom moved. All the others leave it out. In our tests on four compounds of Pb, formation energies lay 0.12 eV per atom below measured enthalpies on average without the coupling, and 0.03 below with it.", "The hull is built from a list of measured and predicted phases of these elements, in the same method. Most of those were relaxed by a learned potential and then loosely by DFT, which in a few left the potential's cell as it was.", "In our tests the cohesive energies of 22 transition metals missed by 0.4 eV per atom on average, and a compound carries its elements' errors in proportion.", "Without spin–orbit coupling, which lowers free atoms of Tl, Pb, Bi and Po, the cohesive energy is too high.", "The states at the Fermi level are averaged over about 0.1 eV.", "A label such as Au1 counts that element's sites, in the structure's order.", "The formation energy is relative to fcc Au, diamond Ge and rhombohedral Bi.", "Our list of phases has no other structure of this formula, so none was compared."], "values": {"formation_energy_eV_per_atom": 0.078, "energy_above_hull_meV_per_atom": 87, "cohesive_energy_eV_per_atom": 3.04, "band_gap_eV": 0.0, "states_at_fermi_level_per_eV_per_atom": 0.38, "unenhanced_sommerfeld_coefficient_mJ_per_K2_per_mol_of_atoms": 0.89, "density_g_per_cm3": 13.21, "volume_Å3_per_atom": 22.67, "magnetic_order": "none", "formation_energy_with_spin_orbit_eV_per_atom": 0.117, "band_gap_with_spin_orbit_eV": 0.0, "states_at_fermi_level_with_spin_orbit_per_eV_per_atom": 0.44, "dimensions_of_bonding": 3, "is_polar": true, "nearest_neighbours_Å": {"Au–Ge": 2.59, "Au–Bi": 2.99}, "neighbours": {"Au1": "4 Ge (2 at 2.60 and 2 at 3.31 Å, the nearest two 102° apart), 4 Au at 3.05 Å and 2 Bi at 3.06 Å", "Au2": "2 Ge at 2.59 and 3.37 Å, 5 Bi (2 at 2.99, 1 at 3.03 and 2 at 3.09 Å) and 2 Au at 3.05 Å", "Ge": "8 Au (4 at 2.59 to 2.60 and 4 at 3.31 to 3.37 Å)", "Bi": "6 Au at 2.99 to 3.09 Å"}, "shortest_distances_of_other_pairs_Å": {"Ge–Bi": 3.51, "Bi–Bi": 3.69}, "lowest_mixture_of_other_formulas": [{"formula": "AuBi", "space_group": "P6_3/mmc", "share_of_atoms": 0.667, "formation_energy_eV_per_atom": -0.012, "structure_is_from": "Alexandria"}, {"formula": "Au", "share_of_atoms": 0.167}, {"formula": "Ge", "share_of_atoms": 0.167}], "energy_above_that_mixture_meV_per_atom": 87}, "structure": {"cell": {"a": 4.028, "b": 15.812, "c": 4.271}, "sites": [["Au", "2a", 0, 0, 0], ["Au", "4d", 0, 0.3708, 0.258], ["Ge", "2b", 0, 0.5, 0.8846], ["Bi", "4d", 0, 0.1791, 0.2739]], "relaxed_in": "r²SCAN", "before_relaxation": {"source": "a calculated one from the Alexandria database", "space_group": "Imm2", "cell": {"a": 4.055, "b": 15.772, "c": 4.352}, "sites": [["Au", "2a", 0, 0, 0], ["Au", "4d", 0, 0.3719, 0.293], ["Ge", "2b", 0, 0.5, 0.8898], ["Bi", "4d", 0, 0.179, 0.3098]]}}, "notes_on_the_results": {"notes": ["DFT reaches this structure both by itself and after a learned potential has taken the relaxation's first steps. No distortion of lower symmetry was looked for, except any that an order of spins or orbitals brings, so the crystal may be unstable against one.", "No lower state came from starting with parallel spins."]}, "run_times": {"relaxation_and_ground_state": ["The learned potential PET-MAD, first guess at the structure, which DFT may not use (6 atoms): 18 s on 4 vCPUs (AMD EPYC).", "r²SCAN single point, 6 runs (6 atoms): from 10 s (80 k-points, spin-polarised) to 27 s (720 k-points) on 4 vCPUs (AMD EPYC), summing to 97 s.", "r²SCAN relaxation (6 atoms, 336 k-points, 7 steps): 16 s on 16 vCPUs (AMD EPYC).", "r²SCAN relaxation, 2 runs (6 atoms): 14 s (144 k-points, 4 steps) and 34 s (320 k-points, 6 steps) on 4 vCPUs (AMD EPYC).", "r²SCAN single point with band energies (6 atoms, 336 k-points, bands at 296 k-points): 15 s on 16 vCPUs (AMD EPYC).", "r²SCAN single point with density of states (6 atoms, 147 k-points, 1,176-point k-mesh for the density of states): 32 s on 4 vCPUs (AMD EPYC).", "r²SCAN+SOC single point with density of states (6 atoms, 147 k-points, 1,176-point k-mesh for the density of states): 32 s on 16 vCPUs (AMD EPYC).", "Together these used 30 vCPU-minutes."]}}